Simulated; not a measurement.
{"formula": "YScAgIn", "space_group": "F-43m", "property": "Bader charges", "method": {"name": "r²SCAN, with Bader's analysis of the density", "program": "our DFT code", "known_error": "In our tests on over 100 crystals, our DFT code's and VASP's mean charges of an element differed by 0.01 e in the median, and by about 0.3 e at most, in perchlorates, where our DFT code's match a calculation with all the electrons."}, "notes": ["A Bader charge is not an oxidation state: in a salt it's usually smaller, and in an alloy it also counts how the atoms share the space.", "Our own script averages the atoms' charges, and gives any maximum of the density on a bond between two like atoms of a non-metal or metalloid to those atoms.", "Electrons between the atoms, as in an electride, count as an atom's unless the density has a maximum there."], "values": {"mean_charges_e": {"Y": 1.56, "Sc": 1.46, "Ag": -1.35, "In": -1.68}, "mean_basin_volumes_Å3": {"Y": 16.9, "Sc": 13.6, "Ag": 28.9, "In": 34.1}}, "structure": {"cell": {"a": 7.205}, "sites": [["Y", "4a", 0, 0, 0], ["Sc", "4b", 0.5, 0.5, 0.5], ["Ag", "4c", 0.25, 0.25, 0.25], ["In", "4d", 0.75, 0.75, 0.75]], "relaxed_in": "r²SCAN", "starting_structure": "a calculated one from the Alexandria database"}, "ground_state": {"method": "r²SCAN", "program": "our DFT code", "energy_above_hull_meV_per_atom": 18, "magnetic_order": "none"}, "run_times": {"this_property": ["Our DFT code, r²SCAN single point with Bader charges (4 atoms, 13×13×13 k-mesh): 11 s on 4 vCPUs (AMD EPYC)."]}}